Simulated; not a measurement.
{"formula": "Pd8Ge2As", "space_group": "Immm", "property": "orbital make-up of the electronic states", "method": {"name": "r²SCAN, with Löwdin's projections of the states", "program": "our DFT code", "known_error": "In our tests on 61 crystals, our DFT code and VASP agreed within 0.05 eV on a centre and 1 point on a share nine times in ten, but another choice of orbitals often changes a share by 10 to 60% of itself, and typically moves a centre by 0.1 eV, or by 0.3 for an early metal's d and 0.7 for a metal's p."}, "notes": ["Our DFT code projects the states on free atoms' orbitals, made orthogonal by Löwdin's method, and our own script averages over energy, so counts and shares are approximate.", "A shell's centre is the mean energy of the middle 80% of its filled states, over all its element's atoms, and its marks are the means around their 10% and 90% points. Its count includes its share of the bonds, so a formally empty shell has one too.", "Energies are from the Fermi level, and states are counted down to −12 eV, or −17 for Ge 4s, Ge 4p, As 4s and As 4p. A shell may have gaps between its marks, so its centre is a mean and needn't be a level. Weight in a distant band can pull a mark far out, and the centre too.", "Densities of states are of both spins, and are converged to about 5%, except beside narrow peaks and in dips. Those at the Fermi level are averaged over about 0.1 eV, so beside a steep edge they take in its tail.", "The rest of the states lies in shells that aren't named, such as most elements' outer s, or in no orbital, as between the atoms. Most metals' empty p shells aren't projected on, so their neighbours' counts and shares take in part of that weight."], "structure": {"cell": {"a": 4.025, "b": 7.219, "c": 11.53}, "sites": [["Pd", "4g", 0, 0.3165, 0], ["Pd", "4i", 0, 0, 0.1323], ["Pd", "8l", 0, 0.222, 0.3351], ["Ge", "4j", 0.5, 0, 0.3134], ["As", "2b", 0, 0.5, 0.5]], "relaxed_in": "r²SCAN", "starting_structure": "a calculated one from the Alexandria database"}, "values": {"filled_shells": {"Pd 4d": {"electrons_per_atom": 9.3, "centre_eV": -3.1, "lower_mark_eV": -5.2, "upper_mark_eV": -1.3}, "Ge 4s": {"electrons_per_atom": 1.4, "centre_eV": -9.48, "lower_mark_eV": -10.5, "upper_mark_eV": -2.7}, "Ge 4p": {"electrons_per_atom": 2.7, "centre_eV": -4.25, "lower_mark_eV": -6.2, "upper_mark_eV": -0.9}, "As 4s": {"electrons_per_atom": 1.7, "centre_eV": -11.77, "lower_mark_eV": -12.9, "upper_mark_eV": -2.8}, "As 4p": {"electrons_per_atom": 3.3, "centre_eV": -5.0, "lower_mark_eV": -6.6, "upper_mark_eV": -1.0}}, "states_at_the_fermi_level_per_eV_per_atom": 0.33, "mean_states_per_eV_per_atom_in_ranges_from_the_fermi_level": {"−1.5 to 0 eV": 0.76, "−0.3 to 0 eV": 0.31, "0 to 0.3 eV": 0.37, "0 to 1.5 eV": 0.37}, "shares_at_the_fermi_level_percent": {"Pd 4d": 56, "As 4p": 15, "Ge 4p": 14, "Ge 4s": 3, "As 4s": 2, "the rest": 11}, "states_at_the_fermi_level_per_eV_per_atom_of_its_element": {"Pd 4d": 0.25, "Ge 4s": 0.056, "Ge 4p": 0.24, "As 4s": 0.059, "As 4p": 0.54}}, "ground_state": {"method": "r²SCAN", "program": "our DFT code", "energy_above_hull_meV_per_atom": 69, "magnetic_order": "none"}, "notes_on_the_results": {"notes": ["Within 1.5 eV of the Fermi level the density of states, per eV and atom and averaged over about 0.1 eV, is highest (1.82) at the lower end of that range. Within 1.5 eV of the Fermi level it is lowest (0.30) at −0.15 eV.", "The remaining notes are on the crystal's structure and ground state.", "Another structure of this formula, one from Alexandria in space group C2/m, lies 63 meV per atom below the crystal."]}, "run_times": {"this_property": ["Our DFT code, r²SCAN single point with density of states (11 atoms, 10×10×10 k-mesh, 19×19×19 k-mesh for the density of states): 1.8 min on 16 vCPUs (Intel Xeon)."]}}